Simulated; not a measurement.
{"property": "core-level binding energies and their shifts (XPS)", "surface": "bare wurtzite ZnO(10-10)", "species": "H2S (hydrogen sulfide), after a reaction on the surface. It is split into SH (bonded to the surface's Zn) and H (bonded to the surface's O). Within the adsorbate 1 S–H bond opened.", "structure_from": "r²SCAN+rVV10 in our DFT code relaxed it, after a search with a learned potential. That search was for the whole adsorbate and met this product on the way, so other products may lie lower, and the barrier to it wasn't calculated. In that functional it lies at -1.97 eV from the clean slab and the free adsorbate.", "series": ["Core levels of the products of the adsorption of the hydrides of Si, P, S and Cl on bare wurtzite ZnO(10-10), changing the element", "Core levels of the products of the adsorption of H2S on the bare nonpolar faces of hexagonal semiconductors, changing the compound", "Core levels of the products of the adsorption of H2S on bare oxides, changing the oxide", "Core levels of the products of the adsorption of H2S on wurtzite ZnO(10-10), changing how the surface is ended"], "slab": "The slab was cut from the bulk crystal, with 4 bilayers, of which the lowest 2 are held. Its back is bare and relaxed. Here its cell has 64 Zn, 64 O, S and 2 H in all, on 1.34 nm², which makes 0.75 of the added species per nm².", "definition": "A binding energy is the energy that takes one electron out of that atom's core shell, with the other electrons relaxed and the nuclei held, as in the main line of an X-ray photoelectron spectrum (XPS). It counts from the clean face's vacuum level, with the substrate's own lines held where they are on the clean face, as spectra are aligned in practice. A measured spectrum counts from the sample's Fermi level, and so lies several eV lower, so it's the distances between the lines here, the substrate's included, that compare with one. A shift is this line less the other, so that a positive one is a higher binding energy. Its initial-state part is the change in the depth of the shell's Kohn–Sham level without a hole, and its final-state part is the rest, which is negative where the hole is better screened. Satellites, multiplets and vibrations are left out.", "method": "Plane-wave PAW DFT in VASP 6.6.1, in r²SCAN, HSE06 and PBEsol, all on that one structure, with a cutoff of 450 eV, real-space projectors, Gaussian smearing of 0.05 eV, the Γ point, and the Coulomb kernel cut off across the vacuum. The PAW files are Zn, O, S_GW and H. Each energy is the difference of two self-consistent total energies, with and without the hole (ΔSCF). The hole is spherical and has no spin, and the rest of the core is frozen. The runs have no spin. The electron leaves the slab. Our own classical correction turns the thin slab, with a hole in every cell, into a thick solid with one hole. It treats the hole as a charge in a layered dielectric (after Komsa and Pasquarello, Phys. Rev. Lett. 110, 095505, 2013), whose permittivity is the slab's own answer to a field in r²SCAN. With a hole the bands' fillings are held, with few or no empty bands, so VASP's warnings of too few bands and of their order are expected. The energy is minimised until a step gains under 3 meV, or for at most 16 steps (twice, if those still gain over 30), in PBEsol from the ground state's orbitals, and then in each other functional from the last one's. That aims at the state which grows out of the ground state, though where the hole pulls an empty level down, electrons can drift into it. Charges are Bader's, from critic2, and count the hole's own. They're only a rough guide to a shift, since a hole makes its atom's basin swell, and the border between two atoms of one element moves easily. So a species' gain of Bader electrons overstates what the hole draws from the slab, most of all where its atom is bonded to the surface. A bond here is a distance within about 0.4 Å of the sum of two covalent radii.", "scale": "The calculation gives only differences, so each functional is made to match one measured line of each element, which no shift depends on: S 2p3/2 at 170.2 eV in H2S gas (as given by Jolly, 1980); Zn 2p3/2 at 1021.8 eV from the Fermi level in zinc (as given by the X-Ray Data Booklet), with HSE06 made to match r²SCAN on ZnMe2 gas instead; O 1s at 539.9 eV in H2O gas (as given by Ozaki et al., 2016). ", "known_errors": "Our lab check was on OH, water and small molecules on oxides, half of them on TiO₂. r²SCAN missed 14 measured shifts between two lines of one element in one sample by 0.30 eV on average, or 11% of their mean size (HSE06 by 0.31 eV and PBEsol by 0.29 eV), and by 1.1 at most, and had the right sign in 14 of the 14 of 0.2 eV or more. It missed 4 distances between lines of unlike elements by 0.34 eV on average, or 0.16% (HSE06 by 0.26 eV and PBEsol by 0.53 eV), and by 0.5 at most. That met our own marks. It had no case like this one, with such a species on this sort of substrate, so these values' errors may be larger. The scale of Zn is set in a metallic crystal, and carries over to other materials less well. On such scales r²SCAN's binding energies of gases were off from measurements by -0.1 to +0.1 eV for Sn, -1.2 to -0.3 eV for Ti, -1.1 to -0.3 eV for Cr, +0.3 to +0.4 eV for Fe and +0.2 to +0.9 eV for Co (at most 0.3%), and no other element was tested. A distance between such a line and another element's has that error too, and shifts between like compounds should be surer. On the molecules by which we chose the PAW files, r²SCAN's shifts differed on average from those of all-electron PySCF, whose whole core relaxes, by 0.29 eV for S (6%; 6 molecules; 0.05 eV in the final-state part alone), 0.14 eV for Zn (6%; 3 molecules; 0.29 eV in the final-state part alone) and 0.03 eV for O (2%; 8 molecules; 0.05 eV in the final-state part alone). In tests on a few insulators and semiconductors, a line moved by 0.03 eV on average and 0.16 at most with the holes twice as far apart, at the same coverage (21 holes, in PBEsol); by 0.03 eV on average and 0.10 at most with a thicker slab (9 holes, in PBEsol); by 0.01 eV on average and 0.08 at most with a finer k-mesh (15 holes, in PBEsol); by 0.03 eV on average and 0.13 at most with a cutoff of 600 eV and exact projectors (9 holes, in r²SCAN). Between our thin slabs of one compound, the distance of the substrate's own lines from each other varies by up to about 0.4 eV (0.7 in SrTiO₃). No shift of a surface species from a free molecule was checked against measurements, and such a one also has the error of the face's vacuum level. The lines are for this coverage, and include the field of the species in the other cells. In three PBEsol tests outside metals, a quarter of the coverage moved a line by 0.14 to 0.37 eV, or 14 to 27% of the species' change to the vacuum level. A line also depends on its structure: bonds 0.02 Å shorter moved one molecule's Hf 4f by 0.22 eV.", "substrate": {"about": "Its own lines are of a hole on one atom near the clean slab's middle, which is only 5 Å under its outermost atoms, moved by their initial-state shifts to the mean of that element's atoms there.", "binding_energy_eV": {"Zn 2p3/2": {"r²SCAN": 1026.1, "HSE06": 1026.16, "PBEsol": 1026.03}, "O 1s": {"r²SCAN": 535.47, "HSE06": 535.37, "PBEsol": 535.62}}, "electronic_permittivity_in_the_slab's_middle_in_r²SCAN": 4.7, "change_of_the_vacuum_level_from_the_clean_face's_in_r²SCAN_eV": -0.13}, "lines": [{"line": "S 2p3/2", "atom": "S1", "which_is": "S in SH, bonded to H, and to 2 Zn of the surface", "atoms_like_it_with_itself": 1, "bond_lengths_ang": {"H": [1.35], "surface Zn": [2.34, 2.43]}, "height_over_the_clean_face's_outermost_heavy_atom_ang": 1.9, "binding_energy_eV": {"r²SCAN": 167.65, "HSE06": 167.63, "PBEsol": 167.72}, "shifts": [{"from": "free H2S's S bonded to 2 H", "eV": {"r²SCAN": -2.55, "HSE06": -2.57, "PBEsol": -2.49}, "initial-state_part_in_r²SCAN_eV": -0.02, "final-state_part_in_r²SCAN_eV": -2.53}], "in_r²SCAN": {"bader_charge_without_and_with_the_hole_e": [-0.4, -0.26], "species'_gain_of_bader_electrons_with_the_hole": 0.42, "correction_for_the_hole's_images_already_included_eV": 2.6}}, {"line": "Zn 2p3/2", "atom": "Zn2", "which_is": "surface Zn bonded to 3 O, and to S of the species", "atoms_like_it_with_itself": 1, "bond_lengths_ang": {"O": [1.91, 2.0, 2.01], "species S": [2.43]}, "height_over_the_clean_face's_outermost_heavy_atom_ang": 0.1, "binding_energy_eV": {"r²SCAN": 1026.31, "HSE06": 1026.35, "PBEsol": 1026.26}, "shifts": [{"from": "the substrate's own line", "eV": {"r²SCAN": 0.2, "HSE06": 0.19, "PBEsol": 0.23}, "initial-state_part_in_r²SCAN_eV": 0.2, "final-state_part_in_r²SCAN_eV": 0.0}], "in_r²SCAN": {"bader_charge_without_and_with_the_hole_e": [1.21, 1.75], "correction_for_the_hole's_images_already_included_eV": 2.41}}, {"line": "Zn 2p3/2", "atom": "Zn3", "which_is": "surface Zn bonded to 3 O, and to S of the species", "atoms_like_it_with_itself": 1, "bond_lengths_ang": {"O": [1.96, 1.96, 2.09], "species S": [2.34]}, "height_over_the_clean_face's_outermost_heavy_atom_ang": 0.1, "binding_energy_eV": {"r²SCAN": 1026.91, "HSE06": 1026.97, "PBEsol": 1026.82}, "shifts": [{"from": "the substrate's own line", "eV": {"r²SCAN": 0.81, "HSE06": 0.81, "PBEsol": 0.79}, "initial-state_part_in_r²SCAN_eV": 0.79, "final-state_part_in_r²SCAN_eV": 0.02}], "in_r²SCAN": {"bader_charge_without_and_with_the_hole_e": [1.2, 1.74], "correction_for_the_hole's_images_already_included_eV": 2.41}}, {"line": "O 1s", "atom": "O4", "which_is": "surface O bonded to H and 3 Zn", "atoms_like_it_with_itself": 1, "bond_lengths_ang": {"H": [0.96], "Zn": [2.02, 2.05, 2.09]}, "height_over_the_clean_face's_outermost_heavy_atom_ang": 0.0, "binding_energy_eV": {"r²SCAN": 537.61, "HSE06": 537.57, "PBEsol": 537.6}, "shifts": [{"from": "the substrate's own line", "eV": {"r²SCAN": 2.14, "HSE06": 2.19, "PBEsol": 1.98}, "initial-state_part_in_r²SCAN_eV": 1.08, "final-state_part_in_r²SCAN_eV": 1.06}], "in_r²SCAN": {"bader_charge_without_and_with_the_hole_e": [-1.28, -0.84], "correction_for_the_hole's_images_already_included_eV": 2.39}}], "agreement_of_the_functionals": {"shifts_whose_sign_they_agree_on": 4, "shifts_whose_sign_they_disagree_on": 0, "their_mean_span": "0.09 eV, or 6% of the shifts' mean size"}, "clean_face's_top_atoms'_binding_energies_in_r²SCAN_eV": ["O bonded to 3 Zn, 0.0 Å deep: 534.74", "Zn bonded to 3 O, 0.3 Å deep: 1026.92", "Zn bonded to 4 O, 0.8 Å deep: 1025.75", "O bonded to 4 Zn, 1.0 Å deep: 535.83"], "structure": {"about": "In Å, with z along the outward normal. The atoms with lines are numbered, and the rest of the species and the slab's nearest atoms follow.", "cell_ang": [[12.903, 0.0, 0.0], [0.0, 10.392, 0.0], [0.0, 0.0, 22.0]], "atoms": ["S1 0.00 0.00 0.00", "Zn2 1.51 0.49 -1.83", "Zn3 -1.43 0.31 -1.83", "O4 -1.58 2.39 -1.93", "H 0.05 1.28 0.41", "H -1.54 2.70 -1.02", "O 1.63 2.40 -1.90", "O -3.10 -0.11 -2.76", "O 0.04 -0.16 -3.03", "O 3.17 -0.16 -2.75", "Zn -3.26 3.06 -2.83", "Zn 0.14 2.99 -2.87", "Zn 0.08 -2.10 -2.81", "O -1.55 -2.69 -1.96", "Zn -3.19 -2.09 -2.74", "Zn 3.24 2.98 -2.70", "O 0.01 -5.43 -2.89", "O -3.18 2.41 -4.68", "O -3.16 -5.38 -2.86", "O -4.78 2.44 -1.88", "O 0.02 2.43 -4.74", "Zn 3.24 -2.13 -2.70", "O 1.63 -2.80 -1.94", "Zn 3.21 0.43 -4.68", "Zn 0.04 0.46 -4.83", "Zn 4.83 0.60 -2.23", "Zn -3.14 0.43 -4.71", "Zn -4.79 0.62 -2.23", "Zn -1.55 -4.49 -2.32"]}, "run_times": ["the ground state of a slab in VASP, in PBEsol and then r²SCAN and then HSE06, with its answer to a field (131 atoms): 2,648 s on 16 vCPUs (AMD EPYC).", "a core hole of a slab in VASP, in PBEsol and then r²SCAN and then HSE06, 4 runs (131 atoms): 1,748 to 2,532 s each on 16 vCPUs (AMD EPYC, Intel Xeon)."]}